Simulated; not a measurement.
{"formula": "CuBr", "space_group": "F-43m", "property": "relaxed structure and ground state", "method": {"name": "AM05", "program": "VASP 6.6.1", "in_general": "The crystal is relaxed with density functional theory in VASP, a plane-wave PAW code, using AM05, a GGA functional, with spin. DFT starts from a learned potential's guess (PET-MAD or PET-OMat) where that lies near the starting structure, and from the starting structure too where the guess goes far. A few collinear magnetic orders are tried wherever a moment survives, and the relaxation keeps the starting symmetry unless such an order lowers it. All this is at 0 K, for perfectly ordered crystals, without zero-point energy, spin–orbit coupling, a Hubbard U or long-range dispersion forces. VASP gives the energies, forces and stresses, and our own optimiser moves the atoms and the cell, with the stress corrected for the finite cutoff."}, "structure": {"cell": {"a": 5.615}, "sites": [["Cu", "4a", 0, 0, 0], ["Br", "4c", 0.25, 0.25, 0.25]], "relaxed_in": "AM05", "starting_structure": "a measured one from the Crystallography Open Database", "before_relaxation": {"space_group": "F-43m", "cell": {"a": 5.695}, "sites": [["Cu", "4a", 0, 0, 0], ["Br", "4c", 0.25, 0.25, 0.25]]}}, "values": {"volume_Å3_per_atom": 22.13, "density_g_per_cm3": 5.38, "formation_energy_eV_per_atom": -0.188, "band_gap_eV": 0.52, "least_direct_gap_eV": 0.52, "magnetic_order": "none"}, "measured": ["Measured at an unlisted temperature: a = 5.695 Å (Hull and Keen, Physical Review B, 1994; COD 9013929). The relaxed volume is 4.2% smaller."], "notes_on_the_results": {"notes": ["Relaxed CuBr: space group F-43m, 2 atoms in the primitive cell, 22.13 Å³ per atom, 5.38 g/cm³", "Neighbours: Cu has 4 Br at 2.43 Å [CuBr₄ tetrahedron]. Br has 4 Cu at 2.43 Å. The shortest Cu–Cu distance is 3.97 Å.", "Formation energy: −0.188 eV per atom, from fcc Cu (space group Fm-3m) and solid Br₂ (space group Cmce).", "Magnetism: no moments. No lower state came from starting with parallel or opposed spins.", "Band gap (AM05): 0.52 eV, direct, at Γ."]}, "run_times": {"this_calculation": ["VASP, AM05 single point, 5 runs: from 6 s (2 atoms, 5×5×5 k-mesh, spin-polarised, light settings) to 24 s (4 atoms, 108 k-points, spin-polarised, light settings) on 16 vCPUs, summing to 61 s.", "The learned potential PET-OMat, finite-difference Hessian to precondition DFT's relaxation (2 atoms): 9 s on 4 vCPUs (AMD EPYC).", "VASP, AM05 relaxation (2 atoms, 6×6×6 k-mesh, 3 steps): 17 s on 16 vCPUs (AMD EPYC).", "VASP, AM05 single point with band energies (2 atoms, 432 k-points, bands at 110 k-points): 14 s on 16 vCPUs (AMD EPYC).", "Together these used 25 vCPU-minutes."]}}